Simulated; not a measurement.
{"formula": "ThRuSi3", "space_group": "I4mm", "property": "plasma frequency and Fermi velocity", "method": {"name": "r²SCAN", "program": "The DFT code and BoltzTraP2 26.3.1", "known_error": "In our tests on 28 metals, its plasma frequencies missed the measured ones by 13% in the median and were mostly too high, most of all in the magnets Fe and FeSn, at 1.7 and 2.6 times the measured."}, "notes": ["BoltzTraP2 interpolated the bands from 210 irreducible k-points. The sums over the Fermi surface are at 300 K, without spin–orbit coupling. The plasma frequency is Drude's, unscreened. All electrons are taken to have one mean free path λ, which isn't calculated. Correlations that make electrons heavier are left out."], "structure": {"cell": {"a": 4.228, "c": 9.903}, "sites": [["Th", "2a", 0, 0, 0], ["Ru", "2a", 0, 0, 0.3394], ["Si", "2a", 0, 0, 0.5766], ["Si", "4b", 0, 0.5, 0.232]], "relaxed_in": "r²SCAN", "starting_structure": "a calculated one from the Materials Project"}, "values": {"plasma_frequency_eV": 3.74, "rms_fermi_velocity_1e5_m_per_s": 5.43, "resistivity_times_mean_free_path_1e-16_ohm_m2": 19.8, "lowest_plasma_frequency_eV": 3.56, "highest_plasma_frequency_eV": 4.08, "resistivity_times_mean_free_path_along_best_axis_1e-16_ohm_m2": 16.4, "resistivity_times_mean_free_path_along_worst_axis_1e-16_ohm_m2": 22.1}, "ground_state": {"method": "r²SCAN", "program": "dft", "energy_above_hull_meV_per_atom": 0, "magnetic_order": "none"}, "notes_on_the_results": {"notes": ["The plasma frequency is 3.56 eV in the ab plane and 4.08 along c, with a root mean square of 3.74. On their own k-mesh, these sums have 0.32 states per eV and atom at the Fermi level.", "The resistivity times λ is 22.1 × 10⁻¹⁶ Ω m² in the ab plane and 16.4 along c, with a harmonic mean of 19.8."]}, "run_times": {"this_property": ["r²SCAN single point with band energies, 3 runs (5 atoms, 512 k-points): from 14 s (bands at 320 k-points) to 24 s (bands at 210 k-points) on 4 vCPUs, summing to 55 s.", "BoltzTraP2, band interpolation and Boltzmann transport, 2 runs (5 atoms): 5 s (4 bands, 210 irreducible k-points) and 6 s (3 bands, 89 irreducible k-points) on 4 vCPUs (AMD EPYC).", "Together these used 4.4 vCPU-minutes."]}}